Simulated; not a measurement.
{"what": "Modifying a surface, as before an etch: added Br, on bare NbN(100)", "coverage": "12 Br atoms in the cell, which is 15.5 per nm², or 3/2 for each (1×1) cell of the unreconstructed face", "series": "The coverage changes, through 1, 2, 4, 6, 8 and 12 in the cell.", "method": "Plane-wave PAW DFT in our DFT code, with a smooth cutoff centred on 570 eV, a shifted 4×4 mesh, a dipole correction, and Gaussian smearing of 0.2 eV, extrapolated to zero. Slabs and gases were relaxed in r²SCAN+rVV10. RPBE and rev-vdW-DF2 are single points on the r²SCAN+rVV10 structures and lattice, and of those only rev-vdW-DF2 has dispersion. The cell keeps the untreated lattice, so a modified layer can be strained. Energies have no zero-point, thermal or spin–orbit terms, and none is a barrier. Each slab's energy had a search for lower electronic states, spin-polarised ones included. Each gas is the lowest of a few shapes, in each functional's own lowest spin, which needn't be the measured ground state.", "starting_surface": "Nb₃₂N₃₂, over 77.5 Å². The slab was cut from the bulk crystal, with 4 atomic layers. The lowest 2 are held at the bulk's places.", "search": "Basin hopping with short anneals, on the learned potentials PET-MAD-XS and PET-MAD-S (1.6), which have no spin, tried 14,029 structures, with the added atoms on the surface, in its bonds and beneath it. From the lowest, 200 more were tried on another learned potential. The lowest structures on like materials and with other added elements were also tried here, first on a learned potential. The surface's own atoms could move, but none was added or lost. A structure didn't count if a molecule had come off, if two like added atoms had bonded, if one lay among the held atoms, or if it stood over 6 Å above the starting top. DFT calculated 20 of them and relaxed 6, with PET-MAD-S choosing the optimiser's steps. DFT ranked them without spin, apart from the few that had a search for lower states, and then tried 5 of the others again with spin. The lowest in this cell needn't be the real surface's form, nor one that it can reach.", "known_errors": "This surface's values haven't been checked against measurements. On elemental metals, r²SCAN+rVV10 overbound 14 measured adatoms by a mean 12% of their bonds (0.41 eV), and RPBE erred by 5%. Against nine measured enthalpies of reactions among main-group gases, the bare electronic energies were off by a mean 2% (0.16 eV) in r²SCAN+rVV10, 8% in RPBE, 5% in rev-vdW-DF2 and 2% in HSE06. Against four of tungsten's fluorides, which also lack spin–orbit coupling, r²SCAN+rVV10 overbound by a mean 7% (0.9 eV). Removal energies haven't been checked against measurements, and aren't etch rates. They can jump by several eV between coverages, with how well the hole heals. Of about 1,600 whose remaining atoms another calculation also reached, a fifth were over 10% lower with the rest in its lowest known form. RPBE's removal energies can be far below the others'. In one test each on Si, TiN and HfO₂, relaxing the slabs in RPBE at its own volume raised them by 1, 5 and 19% (up to 0.65 eV), which closed under a fifth of that difference. A second search, twice as hard and from another seed, ended over 0.05 eV a cell above or below the first in 3 of 78 plain overlayers, and in 33 of 76 rebuilt layers. Those 33 differed by a median 3% of the mean reaction energy (0.04 eV), and four by over 10%. On the same structures and one k-point, VASP differed from our DFT code by a mean 0.7% in both 173 reaction energies (0.01 eV) and 100 removal energies (0.03 eV). Lower structures can still have been missed. A rebuilt layer's shift of levels depends on the structure that its search ended in, which all the methods share. In 76 such layers a second search moved it by a mean 22% (0.24 eV) in r²SCAN+rVV10, and by up to 2 eV, with a change of sign. It moved 78 plain overlayers' shifts by a mean 4%, and seven of those by 0.05 to 0.5 eV.", "doubts": ["Some of these results are doubtful; see the notes after them."], "lowest_structure_in_r²SCAN+rVV10": "Back bonds broken in the cell: 16. Added atoms that lie beneath a neighbour: 7. Atoms other than H, N, O, S and halogens that lie over 1.2 Å from the starting places that they best match: 10 Nb (up to 5.3 Å; 8 lifted by over 1.5 Å, and at most 5.3). With so many moved, another matching of the atoms could give far fewer broken and new bonds. The added atoms have parted a group of 32 of its own atoms from the rest, so which atom came from where is unsure.", "reaction_energies_eV (negative is downhill)": [{"reaction": "1/2 Br₂(g) → Br(surface)", "mean_from_the_starting_surface": {"r²SCAN+rVV10": -1.57, "RPBE": -1.0, "rev-vdW-DF2": -1.32}, "methods_on_its_sign": "they agree", "mean_from_8_to_12_in_the_cell": {"r²SCAN+rVV10": -1.12, "RPBE": -0.86, "rev-vdW-DF2": -0.81}}, {"reaction": "Br(g) → Br(surface)", "mean_from_the_starting_surface": {"r²SCAN+rVV10": -2.74, "RPBE": -2.12, "rev-vdW-DF2": -2.56}, "methods_on_its_sign": "they agree"}, {"reaction": "HBr(g) → Br(surface) + 1/2 H₂(g)", "mean_from_the_starting_surface": {"r²SCAN+rVV10": -1.05, "RPBE": -0.53, "rev-vdW-DF2": -0.88}, "methods_on_its_sign": "they agree"}], "taking_off_an_atom": {"about": "The energy to take one atom of the surface into the gas, alone or with ligands from within 5 Å. PET-MAD-S ranked up to 12 unlike atoms that have enough within that reach, mostly with only their own and the nearest others, and DFT relaxed what the easiest of those left behind. That had no further search, so each value is an upper bound on its reaction's energy in this cell. A lone atom was taken from a modified site. Bonds and moves are net changes, since a like atom can drop into the hole. Only these products were tried.", "from_this_surface": [{"leaves_as": "NbBr(g)", "its_unpaired_electrons_in_r²SCAN+rVV10": 4, "energy_eV": {"r²SCAN+rVV10": 7.39, "RPBE": 5.78, "rev-vdW-DF2": 7.85}, "methods_on_the_sign": "they agree", "bonds_cut": {"Nb–N": 5}, "its_ligands": "It had 1 of its 1 ligand already.", "atoms_tried": 9, "largest_move_of_the_rest_Å": 2.23}, {"leaves_as": "NbBr₅(g)", "its_unpaired_electrons_in_r²SCAN+rVV10": 0, "energy_eV": {"r²SCAN+rVV10": 5.62, "RPBE": 1.38, "rev-vdW-DF2": 5.14}, "methods_on_the_sign": "they agree", "bonds_cut": {"Nb–N": 5, "Nb–Br": 7}, "its_ligands": "It had none of its 5 ligands, and took 5 from other atoms.", "atoms_tried": 4, "largest_move_of_the_rest_Å": 0.69, "with_the_rest_in_its_lowest_known_form": {"about": "Another calculation reached a lower structure of the remaining atoms, by taking NbBr off the surface with added Br (8 in the cell). Getting there from this one may take several hops, which weren't calculated.", "energy_eV": {"r²SCAN+rVV10": 0.98, "RPBE": -0.96, "rev-vdW-DF2": 0.31}}}], "from_the_starting_surface": [{"leaves_as": "Nb(g)", "its_unpaired_electrons_in_r²SCAN+rVV10": 5, "energy_eV": {"r²SCAN+rVV10": 8.64, "RPBE": 7.92, "rev-vdW-DF2": 9.38}, "methods_on_the_sign": "they agree", "bonds_cut": {"Nb–N": 5}, "atoms_tried": 1, "largest_move_of_the_rest_Å": 0.2}]}, "the_modified_layer": {"about": "All in r²SCAN+rVV10, as means over each group. For the surface's own atoms, two numbers are the values before and after the modification. Bonds are judged by distance. A back bond joins two of the starting surface's atoms, other than H and terminal groups, and counts as broken once it's 25% longer or another atom has gone into it. ICOHP (more negative for a stronger covalent bond, and not a bond energy) and the bond order ICOBI come from our DFT code's own, still provisional projection, and compare only between bonds of the same elements. Bader's charges are left out where their basins are in doubt. Löwdin's depend on the projection, and show only trends.", "added_atoms": [{"atoms": "7 Br, bonded to 2 Nb, with at least one of those over 0.6 Å above it", "height_over_those_Å": -0.05, "Bader_charge_e": -0.59, "Löwdin_charge_e": -0.27, "Br–Nb": {"length_Å": 2.701, "range_Å": [2.57, 2.86], "ICOHP_eV": -2.7, "ICOBI": 0.42}}, {"atoms": "4 Br, bonded to 1 Nb", "height_over_those_Å": 2.44, "Bader_charge_e": -0.52, "Löwdin_charge_e": -0.27, "Br–Nb": {"length_Å": 2.536, "range_Å": [2.5, 2.57], "ICOHP_eV": -4.03, "ICOBI": 0.77}}, {"atoms": "1 Br, bonded to 2 Nb", "height_over_those_Å": 2.23, "Bader_charge_e": -0.53, "Löwdin_charge_e": -0.23, "Br–Nb": {"length_Å": 2.775, "range_Å": [2.74, 2.81], "ICOHP_eV": -2.36, "ICOBI": 0.46}}], "lowest_and_highest_added_atom_over_the_starting_top_Å": [-1.99, 5.5], "mean_distance_to_the_nearest_like_added_atom_Å": {"Br": 3.36}, "the_surface's_atoms": [{"atoms": "14 Nb, bonded to 1 Br of the added atoms", "rise_Å": 0.54, "Bader_charge_e": [1.84, 1.92], "change_of_Löwdin_charge_e": 0.04, "back_bonds_an_atom": {"before": 5.5, "kept": 5.0, "broken": 0.5}, "kept_back_bonds": {"to": "N", "length_Å": [2.196, 2.2], "ICOHP_eV": [-3.6, -3.63], "ICOBI": [0.51, 0.527]}}, {"atoms": "6 lifted Nb, bonded to 1 Br of the added atoms", "rise_Å": 5.26, "Bader_charge_e": [1.6, 1.99], "change_of_Löwdin_charge_e": 0.26, "back_bonds_an_atom": {"before": 6.0, "kept": 5.0, "broken": 1.0}, "kept_back_bonds": {"to": "N", "length_Å": [2.231, 2.204], "ICOHP_eV": [-3.08, -3.59], "ICOBI": [0.404, 0.53]}}], "broken_back_bonds_in_the_cell": 16}, "levels_eV": {"work_function_before_and_after": {"r²SCAN+rVV10": [3.18, 6.08], "RPBE": [3.0, 5.77], "rev-vdW-DF2": [3.56, 6.04]}, "its_change": {"r²SCAN+rVV10": 2.9, "RPBE": 2.77, "rev-vdW-DF2": 2.48}}, "other_structures": {"others_that_r²SCAN+rVV10_relaxed_to_within_0.01_to_0.2_eV_a_cell": 4, "some_with_other_sites_or_bonds (which needn't be the next lowest)": [{"r²SCAN+rVV10_energy_above_this_one_eV_a_cell": 0.08, "added_atoms": "6 Br bonded to 1 Nb; 6 Br bonded to 2 Nb, with at least one of those over 0.6 Å above it. Broken bonds of the surface's own: 16."}]}, "structure": {"about": "Relaxed in r²SCAN+rVV10, in Cartesian Å, and without its 16 deepest atoms.", "cell": [[8.805, 0.0, 0.0], [0.0, 8.805, 0.0], [0.0, 0.0, 26.0]], "added": ["Br 2.36 0.36 14.26", "Br 8.61 6.22 14.21", "Br 2.89 4.05 14.14", "Br 8.07 2.54 14.12", "Br 5.46 7.65 13.90", "Br 2.59 7.00 6.90", "Br 0.00 8.77 6.85", "Br 6.14 7.05 6.83", "Br 0.14 4.42 6.81", "Br 2.61 1.76 6.78", "Br 6.32 1.88 6.78", "Br 4.34 4.40 6.77"], "others": ["N 2.25 6.67 12.01", "N 8.76 8.73 12.00", "Nb 2.03 8.76 11.81", "Nb 0.12 6.63 11.76", "Nb 2.21 4.52 11.71", "Nb 8.79 2.06 11.70", "Nb 4.32 6.51 11.70", "Nb 6.70 0.01 11.66", "N 2.12 2.20 11.58", "N 4.46 4.44 11.56", "N 0.06 4.38 11.53", "N 6.54 2.14 11.50", "N 4.34 0.06 11.46", "Nb 4.24 2.30 11.44", "N 6.66 6.55 11.43", "Nb 6.73 4.34 11.40", "Nb 2.21 6.58 9.70", "Nb 8.78 0.01 9.68", "N 4.42 6.60 9.66", "N 6.58 8.79 9.61", "N 2.19 0.01 9.60", "Nb 4.32 0.09 9.54", "N 8.78 2.19 9.54", "N 2.22 4.38 9.54", "N 0.01 6.58 9.50", "Nb 2.32 2.18 9.50", "Nb 8.69 4.39 9.46", "Nb 4.41 4.25 9.45", "Nb 6.60 2.32 9.44", "Nb 6.73 6.45 9.44", "N 4.48 2.14 9.24", "N 6.53 4.40 9.16", "Nb 4.40 4.40 4.20", "Nb 6.60 6.60 4.20", "Nb 4.40 0.00 4.20", "Nb 6.60 2.20 4.20", "Nb 0.00 4.40 4.20", "Nb 2.20 6.60 4.20", "Nb 0.00 0.00 4.20", "Nb 2.20 2.20 4.20", "N 6.60 4.40 4.20", "N 0.00 6.60 4.20", "N 6.60 0.00 4.20", "N 0.00 2.20 4.20", "N 2.20 4.40 4.20", "N 4.40 6.60 4.20", "N 2.20 0.00 4.20", "N 4.40 2.20 4.20"]}, "notes_on_the_results": {"doubts": ["An added atom is bonded to a held one, so the slab is thin for this layer.", "In r²SCAN+rVV10 the work function of the slab's held back has moved by -0.37 eV (11%), so the slab is thin for this layer."]}, "run_times": ["r²SCAN+rVV10 relaxation of the starting surface in our DFT code, with other functionals' single points (64 atoms): 2,398 s on 16 vCPUs (Intel Xeon).", "r²SCAN+rVV10 relaxations of a gas in our DFT code, with other functionals' single points, 7 runs (1 to 6 atoms): 29 to 4,189 s each on 8 vCPUs (AMD EPYC, AMD EPYC 9755).", "relaxations with the treatment undone, on the learned potential PET-MAD-S (1.6): 32 s on 32 vCPUs (AMD EPYC 9755).", "r²SCAN+rVV10 relaxations of the surfaces that products leave behind, in our DFT code, with other functionals' single points, 2 runs (63 to 74 atoms): 1,122 to 3,480 s each on 32 vCPUs (Intel Xeon 6975P-C).", "basin hopping on the learned potentials PET-MAD-XS and PET-MAD-S (1.6), 2 runs (76 atoms): 1,229 to 1,396 s each on 16 vCPUs (AMD EPYC, Intel Xeon).", "random changes to structures, with no calculation: 7 s on 4 vCPUs (AMD EPYC).", "relaxations with a learned potential, and not DFT, 2 runs (76 atoms): 3 to 20 s each on one shared H100.", "r²SCAN+rVV10 relaxations of a coverage's candidates in our DFT code, with other functionals' single points, 2 runs (76 atoms): 2,531 to 4,831 s each on 32 vCPUs (AMD EPYC 9755, Intel Xeon 6975P-C).", "a look for atoms to remove, on the learned potential PET-MAD-S (1.6): 35 s on 32 vCPUs (AMD EPYC 9755)."]}